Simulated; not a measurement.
{"formula": "LaTaO4", "space_group": "P2_1/c", "property": "point defect", "of": {"defect": "Ta on La's site"}, "method": {"name": "HSE06 supercell at one k-point, with the atoms held where r²SCAN left them after a search in PBEsol, and corrected for its size", "program": "VASP 6.6.1, with our DFT code for the band gap and the permittivities, and pydefect 0.10.1 for the correction", "known_error": "This sort of defect wasn't checked systematically, but donors' levels deeper than 0.1 eV were 0.3 eV from measured ones on average, and anion vacancies' 0.5 eV."}, "notes": ["Charges from +2 to 0 were calculated, in a supercell of 48 atoms whose images lie 9.5 Å apart. There, at one mean-value k-point, away from Γ, VASP relaxed twelve defect structures with PBEsol, and then, with r²SCAN, the best at each charge that the defect held. A relaxation stops, often at its first step in the second functional, once it is predicted to gain under 4 meV more in the first or 8 meV in the second, and that gain is counted. One that runs out of steps may have up to 50 meV left. The size correction (after Kumagai and Oba) uses a static permittivity of 28 to 120 by axis.", "Where Ta has a partly filled d or f shell, its levels are less sure, since its structures and spins come from semilocal functionals, and a hybrid too can misplace such a shell.", "Only the nearest neighbours are listed, so longer bonds may be left out.", "In such a compound of Ta, HSE06's gap may be too wide as well as too narrow, and the levels' depths err with it.", "The remaining notes are on the crystal's structure and ground state.", "In a wide-gap oxide of Ti, V, Nb, Ta, Mo or W, the gap in r²SCAN is typically 0 to 15% below the measured edge of absorption, by our tests."], "caution": "Some of these results are doubtful; see the notes after them.", "structure": {"cell": {"a": 7.67, "b": 5.576, "c": 7.822, "beta": 101.4}, "sites": [["La", "4e", 0.1552, 0.2275, 0.4027], ["Ta", "4e", 0.3329, 0.7344, 0.197], ["O", "4e", 0.1183, 0.5171, 0.1686], ["O", "4e", 0.1649, -0.01, 0.1368], ["O", "4e", 0.332, 0.6662, 0.9479], ["O", "4e", 0.4474, 0.083, 0.7894]], "relaxed_in": "r²SCAN", "starting_structure": "a measured one from the Crystallography Open Database"}, "values": {"host_band_gap_eV": 5.03, "stable_charges": [2, 1, 0], "further_charges_may_be_stable": true, "transition_levels": [{"charges": "+2/+1", "above_valence_band_eV": 4.44, "below_conduction_band_eV": 0.58}, {"charges": "+1/0", "above_valence_band_eV": null, "below_conduction_band_eV": null}]}, "ground_state": {"method": "r²SCAN", "program": "our DFT code", "energy_above_hull_meV_per_atom": 0, "magnetic_order": "none"}, "notes_on_the_results": {"notes": ["VASP then ran HSE06 on three of the defect's structures and on the perfect cell, with the atoms held. Those are the states that were stable in r²SCAN or might become so, with any other spin that lay lowest in PBEsol but that neither of the two could hold, and the hybrid hasn't tested any other charge. The valence-band top is the perfect cell's highest level, moved by r²SCAN's step from its k-point to the true top, and the gap of 5.0 eV is HSE06's by our DFT code. These values leave out spin–orbit coupling, which narrows the ground state's gap by 0.05 eV.", "As the Fermi level rises through the gap, the defect's charge goes from +2 to +1, then 0. (+2/+1) lies 4.44 eV above the valence-band top and 0.58 eV below the conduction-band bottom. (+1/0) isn't settled: at a charge of 0, a further electron may well be held like the one before it, but this method can't show by how much. It isn't known whether the defect can turn negative.", "Counting from the valence-band top, the study from r²SCAN's energies, in the same gap, has (+2/+1) at 4.29 eV; (+1/0) not settled. That study's energy at a charge of +1 isn't plain r²SCAN's, whose self-interaction tends to spread a carrier. The trapped electron's energy is taken from its orbital, as calculated in the same structure without that carrier.", "At a charge of +2, it has 6 O at 1.97 to 2.06 Å, where La had 8 O at 2.37 to 2.82 Å (of which 2 O are now 3.48 to 3.55 Å away), and lies 0.6 Å off the site, and 2 O atoms have moved 0.6 to 0.8 Å towards the defect's site. At a charge of +1, with one unpaired electron and 79% of the atoms' spin on one Ta, it has 6 O at 2.02 to 2.23 Å, where La had 8 O at 2.37 to 2.82 Å (of which 2 O are now 3.44 to 3.52 Å away), and lies 0.6 Å off the site.", "With self-interaction taken out, the study in r²SCAN traps an electron 0.73 eV from the conduction-band bottom, at a charge of +1. Methods can differ by half an eV or more on such a carrier, even on one structure."]}, "run_times": {"this_property": ["Our DFT code, r²SCAN single point (24 atoms, 32 k-points): 9 s on 4 vCPUs (AMD EPYC 9R45).", "Our DFT code, HSE06 single point with band energies (24 atoms, 18 k-points, bands at 5 k-points): 2.4 min on 16 vCPUs (AMD EPYC).", "Our DFT code, r²SCAN single point with band energies (24 atoms, 54 k-points, bands at 4 k-points): 18 s on 4 vCPUs (Intel Xeon Platinum 8488C).", "Our DFT code, r²SCAN DFPT Γ-point phonons, permittivity and Born charges with their ground state (24 atoms, 32 k-points, further k-points of its own for the field's response): 7.3 min on 4 vCPUs (Intel Xeon Platinum 8488C).", "Our DFT code, r²SCAN DFPT Γ-point phonons with their ground state (24 atoms, 120 k-points): 90 s on 16 vCPUs (AMD EPYC).", "pydefect, finite-size charge corrections, 23 runs: 2 to 3 s each on 4 vCPUs (AMD EPYC), summing to 55 s.", "Its runs, timed or not, include those on the perfect crystal, and the semilocal search for the defect's structures."]}}